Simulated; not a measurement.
{"formula": "Ba2Au5Ga3", "space_group": "Ibam", "property": "relaxed structure and formation energy", "method": {"name": "r²SCAN", "program": "dft", "known_error": "On alloys and other crystals with few anions or none in our tests, it missed measured formation enthalpies by 0.05 eV per atom and volumes by 1.5% on average. Its competing phases and elements may have used any of our builds. Put on one zero, their energies agreed within 0.13 meV per atom in nine of ten, but about one magnetic run in fifty ended in another state."}, "notes": ["A learned potential took the relaxation's first steps, and DFT finished it. No distortion of lower symmetry was looked for, except any that an order of spins or orbitals brings, so the crystal may be unstable against one.", "The values with spin–orbit coupling rest on a further run, with no atom moved. All the others leave it out.", "The hull is built from a list of measured and predicted phases of these elements, in the same method. Most of those were relaxed by a learned potential and then loosely by DFT, which in a few left the potential's cell as it was.", "In our tests the cohesive energies of 22 transition metals missed by 0.4 eV per atom on average, and a compound carries its elements' errors in proportion.", "The states at the Fermi level are averaged over about 0.1 eV.", "A label such as Au1 counts that element's sites, in the structure's order.", "The formation energy is relative to bcc Ba, fcc Au and α-Ga.", "Our list of phases has no other structure of this formula, so none was compared."], "structure": {"cell": {"a": 10.16, "b": 13.314, "c": 6.872}, "sites": [["Ba", "8j", 0.2468, 0.1319, 0], ["Au", "4a", 0, 0, 0.25], ["Au", "8g", 0, 0.2501, 0.25], ["Au", "8j", 0.1345, 0.3923, 0], ["Ga", "4b", 0.5, 0, 0.25], ["Ga", "8j", 0.1111, 0.8752, 0]], "relaxed_in": "r²SCAN", "before_relaxation": {"source": "a calculated one from the Alexandria database", "space_group": "Ibam", "cell": {"a": 10.144, "b": 13.964, "c": 6.798}, "sites": [["Ba", "8j", 0.2485, 0.1304, 0], ["Au", "4a", 0, 0, 0.25], ["Au", "8g", 0, 0.249, 0.25], ["Au", "8j", 0.1321, 0.3902, 0], ["Ga", "4b", 0.5, 0, 0.25], ["Ga", "8j", 0.1108, 0.8747, 0]]}}, "values": {"formation_energy_eV_per_atom": -0.621, "energy_above_hull_meV_per_atom": 12, "cohesive_energy_eV_per_atom": 3.59, "band_gap_eV": 0.0, "states_at_fermi_level_per_eV_per_atom": 0.5, "unenhanced_sommerfeld_coefficient_mJ_per_K2_per_mol_of_atoms": 1.18, "density_g_per_cm3": 10.49, "volume_Å3_per_atom": 23.24, "magnetic_order": "none", "formation_energy_with_spin_orbit_eV_per_atom": -0.626, "band_gap_with_spin_orbit_eV": 0.0, "states_at_fermi_level_with_spin_orbit_per_eV_per_atom": 0.48, "dimensions_of_bonding": 3, "is_polar": false, "nearest_neighbours_Å": {"Au–Ga": 2.6, "Ba–Au": 3.41}, "neighbours": {"Ba": "10 Au at 3.41 to 3.66 Å and 7 Ga at 3.55 to 3.70 Å", "Au1": "4 Ga at 2.64 Å, 4 Au (2 at 3.33 and 2 at 3.44 Å) and 4 Ba at 3.51 Å", "Au2": "3 Ga (2 at 2.65 and 1 at 3.33 Å), 2 Au at 2.90 Å and 4 Ba (2 at 3.42 and 2 at 3.47 Å) [3 more Au at 3.33 to 3.44 Å]", "Au3": "3 Ga (1 at 2.60 and 2 at 2.62 Å), 2 Au at 2.90 Å and 4 Ba (1 at 3.41, 1 at 3.65 and 2 at 3.66 Å)", "Ga1": "6 Au (4 at 2.62 and 2 at 3.33 Å), 2 Ga at 3.44 Å and 4 Ba at 3.56 Å", "Ga2": "5 Au (1 at 2.60, 2 at 2.64 and 2 at 2.65 Å) and 5 Ba at 3.55 to 3.70 Å"}, "lowest_mixture_of_other_formulas": [{"formula": "BaAu3Ga2", "space_group": "Cmcm", "share_of_atoms": 0.6, "formation_energy_eV_per_atom": -0.591, "structure_is_from": "Alexandria"}, {"formula": "BaAu2Ga2", "space_group": "P4/nmm", "share_of_atoms": 0.25, "formation_energy_eV_per_atom": -0.625, "structure_is_by_analogy": true}, {"formula": "BaAu2", "space_group": "P6/mmm", "share_of_atoms": 0.15, "formation_energy_eV_per_atom": -0.816, "structure_is_from": "the Materials Project"}], "energy_above_that_mixture_meV_per_atom": 12}, "notes_on_the_results": {"notes": ["The relaxed crystal is itself among the listed phases, one from Alexandria.", "No lower state came from starting with parallel spins."]}, "run_times": {"relaxation_and_ground_state": ["The learned potential PET-MAD, first guess at the structure, which DFT may not use (20 atoms): 14 s on 4 vCPUs (AMD EPYC).", "r²SCAN single point, 2 runs (20 atoms): 33 s (75 k-points, light settings) and 65 s (24 k-points, spin-polarised) on 4 vCPUs (Intel Xeon).", "r²SCAN single point, 3 runs (20 atoms): from 12 s to 14 s (both of those: 75 k-points, spin-polarised, light settings) on 16 vCPUs (AMD EPYC), summing to 39 s.", "r²SCAN relaxation (20 atoms, 96 k-points, 6 steps): 32 s on 16 vCPUs (AMD EPYC).", "r²SCAN single point with band energies (20 atoms, 96 k-points, bands at 102 k-points): 38 s on 16 vCPUs (AMD EPYC).", "r²SCAN single point with density of states (20 atoms, 45 k-points, 360-point k-mesh for the density of states): 27 s on 16 vCPUs (AMD EPYC).", "r²SCAN+SOC single point with density of states (20 atoms, 45 k-points, 360-point k-mesh for the density of states): 66 s on 16 vCPUs (AMD EPYC).", "Together these used 61 vCPU-minutes."]}}